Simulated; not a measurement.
{"formula": "CsFeF4", "space_group": "Pmma", "property": "effective masses", "method": {"name": "r²SCAN+U without spin–orbit coupling or phonons, as the bare bands' conductivity masses, averaged over each edge's carriers at 300 K", "program": "The DFT code and BoltzTraP2 26.3.1"}, "notes": ["A carrier's mass is the harmonic mean over directions.", "The distance to the next band is the least at one k-point, among the states within 0.1 eV of the edge.", "The moments are held in their order, which a real crystal may have lost at 300 K. Another order, even of nearly the same energy, can halve or double a heavy mass.", "Values are capped at 50 mₑ. A heavier mass is only rough, and the interpolation's noise can make it far too light.", "These masses can depend strongly on the U, and with the same U two codes differed by a quarter in one of our tests. Real carriers in such a crystal may hop as small polarons, which are left out.", "The remaining notes are on the crystal's structure and ground state.", "In our tests on five chlorides and bromides, the gap in r²SCAN with a U was up to 1.5 eV too narrow. We have tested no fluoride, whose gap may be several eV too narrow.", "r²SCAN+U can choose the wrong magnetic order, or give one to a crystal that really has none."], "caution": "Some of these results are doubtful; see the notes after them.", "values": {"electron_mass_mₑ": "over 50", "electron_masses_by_direction_mₑ": {"along b": 41, "along a": 43, "along c": "over 50"}, "electron_density_of_states_mass_mₑ": 31, "effective_density_of_conduction_states_at_300_K_per_cm3": 4.3e+21, "distance_to_the_next_conduction_band_of_its_spin_eV": 0.0, "hole_mass_mₑ": 5.4, "hole_masses_by_direction_mₑ": {"along b": 3.0, "along a": 5.1, "along c": 34}, "hole_density_of_states_mass_mₑ": 11, "effective_density_of_valence_states_at_300_K_per_cm3": 8.7e+20, "distance_to_the_next_valence_band_of_its_spin_eV": 0.0}, "structure": {"cell": {"a": 7.799, "b": 3.939, "c": 6.527}, "sites": [["Cs", "2e", 0.25, 0, 0.4619], ["Fe", "2b", 0, 0.5, 0], ["F", "2a", 0, 0, 0], ["F", "2f", 0.25, 0.5, 0.0527], ["F", "4j", 0.0335, 0.5, 0.7148]], "relaxed_in": "r²SCAN+U (U = 2.5 eV on Fe)", "starting_structure": "a calculated one from the Materials Cloud three-dimensional crystals database, as copied in the data set Massive Atomic Diversity"}, "ground_state": {"method": "r²SCAN+U", "program": "dft", "energy_above_hull_meV_per_atom": 0, "magnetic_order": "antiferromagnetic"}, "notes_on_the_results": {"notes": ["Electrons: 41.3 mₑ along b, 43.4 along a and over 3400 along c, with a harmonic mean of 63. Their density-of-states mass, with all bands and valleys, is 30.7 mₑ. At the edge's own wavevector, the next band of its spin lies 0.08 eV higher. Among the states within 0.1 eV of the edge, that vertical distance falls to zero.", "Two bands of one spin meet at the valence top, to within 5 meV.", "The magnetic cell is twice as large as the crystal's primitive cell. That folds the bands, so the next band can be the same one, brought from another wavevector.", "The remaining notes are on the crystal's structure and ground state.", "The crystal's relaxation began in space group Pbcm with 24 atoms in the primitive cell, and ended within 0.03 Å of the higher symmetry of space group Pmma."], "on_the_method": {"known_error": "We have no test on magnets or on bands as narrow as its electrons' and holes', whose masses depend strongly on the functional and the U, and whose real carriers often hop as small polarons."}}, "run_times": {"this_property": ["r²SCAN+U single point with band energies, 6 runs (24 atoms, 90 k-points, spin-polarised): from 12 s (bands at 2 k-points) to 2.5 min (bands at 320 k-points) on 16 vCPUs (AMD EPYC), summing to 6.6 min.", "BoltzTraP2, band interpolation and Boltzmann transport (24 atoms, 16 bands, 336 irreducible k-points): 6 s on 4 vCPUs (AMD EPYC).", "Together these used 1.8 vCPU-hours."]}}